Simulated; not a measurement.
{"formula": "Eu2AmMoO6", "space_group": "P-1", "property": "Mössbauer parameters", "of": {"nucleus": "151Eu"}, "method": {"name": "r²SCAN", "program": "dft", "known_error": "In our tests its isomer shifts missed 26 measured ones by 1.3 mm/s on average, of a range of 14."}, "notes": ["The parameters are for atoms at rest. Velocities are for the γ ray of 21.54 keV. They are calculated without the U, on the structure and in the magnetic order that r²SCAN+U gave. The coupling is eQVzz, for the ground level's tabulated quadrupole moment Q of +903 mb (Stone, IAEA, INDC(NDS)-0833, 2021).", "The isomer shift is against EuF₃, from the density at the nucleus by a straight line that is fitted to the measured shifts of 26 sites. It spreads the shifts of Eu(II) about half as widely again as they are measured. For Eu(III) it has held only in oxides and a fluoride. Beside Cl and Br, r²SCAN left that ion partly divalent, and its shift 4 mm/s too low. We haven't compared this nucleus's calculated couplings with measured ones.", "Spin–orbit coupling is left out, which can move the gradients at and beside Eu and Am. In our tests it moved some heavy elements' by next to nothing, and Bi's in Bi₂Se₃ by over half.", "The gradients are those of the magnetic state, whose order, uneven filling of the orbitals or slight distortion can give a site a gradient or an asymmetry that the structure's symmetry forbids.", "In a metal, Eu that is really trivalent or of intermediate valence can come out too nearly divalent, with a shift that is several mm/s too low.", "The remaining notes are on the crystal's structure and ground state.", "Nearly all the compounds of Am from which the hull is built are copies of like elements' compounds, so a missing competing phase is likelier than usual.", "r²SCAN can make the volume of a compound of divalent Eu 5% too small.", "A partly filled 5f shell has several states in r²SCAN, and a calculation can end in one that is up to 0.1 eV per atom above the lowest, with another gap and another ranking of the magnetic orders. In our tests against measurement, r²SCAN bound trivalent americium too weakly, by about 0.8 eV for each Am atom, and tetravalent by 0.4. So it can make americium divalent where it really isn't.", "The ground state's moments on americium are the spins alone, without the orbital moments that spin–orbit coupling brings. In trivalent americium, the usual kind, the orbital moment cancels the spin, so americium may really have no moment.", "r²SCAN+U can choose the wrong magnetic order, or give one to a crystal that really has none.", "With a U, an order of the d orbitals can distort a crystal far more than it really does."], "caution": "The crystal's structure or ground state is in some doubt; see the notes after the results.", "values": {"sites": {"Eu": {"isomer_shift_mm_per_s": -8.4, "quadrupole_coupling_mm_per_s": null}}}, "structure": {"cell": {"a": 5.733, "b": 5.825, "c": 5.902, "alpha": 90.69, "beta": 118.99, "gamma": 119.18}, "sites": [["Eu", "2i", 0.4879, 0.2597, 0.7193], ["Am", "1a", 0, 0, 0], ["Mo", "1g", 0, 0.5, 0.5], ["O", "2i", 0.1398, 0.8166, 0.3502], ["O", "2i", 0.1431, 0.3337, 0.3226], ["O", "2i", 0.4584, 0.711, 0.8461]], "relaxed_in": "r²SCAN+U (U = 2.7 eV on Mo)", "starting_structure": "a guess, made by putting other elements into another crystal's structure, with its cell estimated from like compounds, by learned potentials and a fit to DFT's volumes"}, "ground_state": {"method": "r²SCAN+U", "program": "dft", "energy_above_hull_meV_per_atom": 76, "magnetic_order": "ferromagnetic"}, "notes_on_the_results": {"notes": ["At Eu the calculation gives a quadrupole coupling eQVzz of −15.84 mm/s, from Vzz = −12.6 towards a neighbouring O and η = 0.94, with Vzz in 10²¹ V/m².", "No quadrupole coupling is given as a value, since the f shell isn't half full, and this calculation can't be relied on for which of its orbitals are filled.", "No hyperfine field is given, since in our tests at Eu and Gd its contact part was 3 to 8 times the whole measured field.", "The remaining notes are on the crystal's structure and ground state.", "The crystal's relaxation began in space group I4/m with 10 atoms in the primitive cell, and didn't keep that symmetry.", "One compound that might be among its lowest competing phases, Eu₄Mo₄O₁₁ (from the Materials Project, space group Pbam, with 76 atoms in its primitive cell), went uncalculated, so the energy above the hull may be too low.", "The electrons with a U may settle in several states, and this is the lowest that a search found in this cell.", "r²SCAN puts europium's filled 4f states too high, which often closes a gap, and then makes its magnetic order unreliable. In that functional the crystal's electrons nearly fill whole bands, so the real one may well be a semiconductor. r²SCAN puts the filled 5f levels of americium too high and the empty ones too low, which can close a gap, and then makes its magnetic order unreliable."]}, "run_times": {"this_property": ["r²SCAN single point (10 atoms, 4×4×4 k-mesh, spin-polarised): 1.8 min on 4 vCPUs (Intel Xeon).", "r²SCAN single point (10 atoms, 9×9×9 k-mesh, spin-polarised): 9.2 min on 16 vCPUs (Intel Xeon).", "r²SCAN single point with electric field gradients, 2 runs (10 atoms, spin-polarised): 4.6 min (11×11×11 k-mesh) and 8.2 min (14×14×14 k-mesh) on 16 vCPUs (Intel Xeon).", "Together these used 6.0 vCPU-hours."]}}